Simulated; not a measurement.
{"formula": "ScMg4Ga5", "space_group": "P4/mmm", "property": "optical response and colour of a metal", "method": {"name": "r²SCAN", "program": "dft", "known_error": "In our tests on 21 metals, its reflectance near 633 nm missed the measured one by 4 percentage points in the median, but by 19 to 28 in copper, TiN and AuAl₂, and in an earlier test by 38 in VN."}, "notes": ["The spectrum is that of independent particles, without local fields or spin–orbit coupling. The free electrons' damping isn't calculated, but taken as 0.1 eV. The transitions between bands are smeared by 0.1 eV, and their lifetimes, which would smooth peaks and dips, are left out.", "A reflectance is a flat surface's at normal incidence, and the colour is that of its mirror reflection in daylight. They and ε are means over polarisations. The film is free-standing and has that mean ε, and the sunlight is AM1.5G. The sphere is far smaller than the wavelength, and a value for a range is a mean over photon energy. The dip is the lowest clear local minimum from 390 to 750 nm, and its place is only rough.", "The lowest plasmon is taken as the first energy at which ε₁ rises through zero with an ε₂ under 2, or under 5 if that zero is sharp. The strongest peak of energy loss can lie far higher. Over 8 eV ε₁ often grazes zero, so the plasmon can be many eV wide, and another zero could have counted. Its energy hasn't been tested against measurement."], "caution": "The crystal's structure or ground state is in some doubt; see the notes after the results.", "structure": {"cell": {"a": 3.36, "c": 16.424}, "sites": [["Sc", "1a", 0, 0, 0], ["Mg", "2g", 0, 0, 0.2024], ["Mg", "2g", 0, 0, 0.4], ["Ga", "1d", 0.5, 0.5, 0.5], ["Ga", "2h", 0.5, 0.5, 0.1029], ["Ga", "2h", 0.5, 0.5, 0.3001]], "relaxed_in": "r²SCAN", "starting_structure": "a calculated one from the Alexandria database"}, "values": {"unscreened_plasma_energy_of_free_electrons_eV": 6.98, "least_unscreened_plasma_energy_over_polarisations_eV": 6.02, "polarisation_of_plasmon_and_onset": "across c", "lowest_plasmon_eV": 13.57, "interband_onset_eV": null, "reflectance_percent": {"450 nm": 64, "550 nm": 72, "633 nm": 77, "650 nm": 78}, "permittivity_at_633_nm": {"ε1": -19, "ε2": 16}, "dip_in_reflectance": {"wavelength_nm": 460, "reflectance_percent": 64}, "interband_ε2": {"0.5 eV": 146, "0.75 eV": 98, "1 eV": 62, "1.25 eV": 37, "1.5 eV": 24, "2 eV": 16, "3 eV": 16, "5 eV": 2.8}, "plasmonic_quality_−ε1/ε2_at_633_nm": 1.2, "colour_CIELAB": {"L*": 88, "a*": 2, "b*": 6, "C*": 6}, "sunlight_absorbed_by_an_opaque_piece_percent": 21, "daylight_through_a_10_nm_film_percent": 22, "width_of_hyperbolic_range_eV": 0.0, "absorption_of_a_small_sphere_in_water_um2_per_um3": {"400 to 700 nm": 12, "700 to 1350 nm": 1.7}, "mean_interband_ε2_from_800_to_2500_nm": 68}, "ground_state": {"method": "r²SCAN", "program": "dft", "energy_above_hull_meV_per_atom": 87, "magnetic_order": "none"}, "notes_on_the_results": {"notes": ["The free electrons' plasma energy is 6.98 eV (7.4 across c and 6.0 along c). The plasmon is given for light polarised across c, where the crystal conducts best. With the transitions between bands, the lowest plasmon lies at 13.57 eV, where that polarisation's ε₁ rises through zero and ε₂, with the free electrons' part, is 0.13.", "Up to 8 eV, the mean ε₂ of the transitions between bands has a local peak of 18 at 2.8 eV. For light polarised across c, the ε₂ of the transitions between bands is already over 1 at 0.3 eV, the lowest energy that is looked at, so no onset is given. A clear window, in which it stays under 1 just above the plasmon, is looked for only where the plasmon lies under 5 eV.", "The absorption of a small sphere of it in water has no strong, clear peak between 0.5 and 5 eV, but rises to 67 μm² per μm³ by 5 eV. The sphere's plasmon needs ε₁ near −3.5 and a small ε₂.", "The remaining notes are on the crystal's structure and ground state.", "Started from a learned potential's guess instead, DFT relaxes the crystal into another form, with space group P4/mmm and 18.50 Å³ per atom, which is 4 meV per atom lower."]}, "run_times": {"this_property": ["r²SCAN single point with independent-particle optics (10 atoms, 324 k-points, 162-point k-mesh for the optics, 123 bands, k·p interpolation between the k-points): 53 s on 4 vCPUs (AMD EPYC)."]}}